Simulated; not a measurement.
{"formula": "ZrPS", "space_group": "P4/nmm", "property": "orbital make-up of the electronic states", "method": {"name": "r²SCAN, with Löwdin's projections of the states", "program": "our DFT code", "known_error": "In our tests on 61 crystals, our DFT code and VASP agreed within 0.05 eV on a centre and 1 point on a share nine times in ten, but another choice of orbitals often changes a share by 10 to 60% of itself, and typically moves a centre by 0.1 eV, or by 0.3 for an early metal's d and 0.7 for a metal's p."}, "notes": ["Our DFT code projects the states on free atoms' orbitals, made orthogonal by Löwdin's method, and our own script averages over energy, so counts and shares are approximate.", "A shell's centre is the mean energy of the middle 80% of its filled states, over all its element's atoms, and its marks are the means around their 10% and 90% points. Its count includes its share of the bonds, so a formally empty shell has one too.", "Energies are from the Fermi level, and states are counted down to −17 eV. A shell may have gaps between its marks, so its centre is a mean and needn't be a level. Weight in a distant band can pull a mark far out, and the centre too.", "Densities of states are of both spins, and are converged to about 5%, except beside narrow peaks and in dips. Those at the Fermi level are averaged over about 0.1 eV, so beside a steep edge they take in its tail.", "The rest of the states lies in shells that aren't named, such as most elements' outer s, or in no orbital, as between the atoms. Most metals' empty p shells aren't projected on, so their neighbours' counts and shares take in part of that weight."], "caution": "The crystal's structure or ground state is in some doubt; see the notes after the results.", "values": {"filled_shells": {"Zr 4d": {"electrons_per_atom": 2.9, "centre_eV": null, "lower_mark_eV": null, "upper_mark_eV": -1.0}, "P 3p": {"electrons_per_atom": 3.4, "centre_eV": -5.02, "lower_mark_eV": null, "upper_mark_eV": -2.1}, "S 3p": {"electrons_per_atom": 4.6, "centre_eV": -4.76, "lower_mark_eV": -6.8, "upper_mark_eV": -2.8}}, "states_at_the_fermi_level_per_eV_per_atom": 0.32, "mean_states_per_eV_per_atom_in_ranges_from_the_fermi_level": {"−1.5 to 0 eV": 0.19, "−0.3 to 0 eV": 0.27, "0 to 0.3 eV": 0.37, "0 to 1.5 eV": 0.64}, "shares_at_the_fermi_level_percent": {"Zr 4d": 64, "P 3p": 14, "S 3p": 9, "the rest": 12}, "states_at_the_fermi_level_per_eV_per_atom_of_its_element": {"Zr 4d": 0.6, "P 3p": 0.14, "S 3p": 0.088}}, "structure": {"origin_choice": 2, "cell": {"a": 3.616, "c": 7.819}, "sites": [["Zr", "2c", 0.25, 0.25, 0.2564], ["P", "2a", 0.75, 0.25, 0], ["S", "2c", 0.25, 0.25, 0.6257]], "relaxed_in": "r²SCAN", "starting_structure": "a calculated one from the Alexandria database"}, "ground_state": {"method": "r²SCAN", "program": "our DFT code", "energy_above_hull_meV_per_atom": 67, "magnetic_order": "none"}, "notes_on_the_results": {"notes": ["Part of Zr 4d lies far down, among the s bands, which pull its lower mark down to −10.9 eV, and can pull its centre too, which comes out at −4.58 eV, so neither is given as a value.", "Part of P 3p lies far down, among the s bands, which pull its lower mark down to −9.7 eV, so that isn't given as a value.", "Within 1.5 eV of the Fermi level the density of states, per eV and atom and averaged over about 0.1 eV, is highest (0.89) at +1.45 eV. Within 1.5 eV of the Fermi level it is lowest (0.12) at −1.15 eV.", "The remaining notes are on the crystal's structure and ground state.", "The crystal lies 67 meV per atom above another structure of this formula, one from Alexandria in space group Immm."]}, "run_times": {"this_property": ["Our DFT code, r²SCAN single point with density of states (6 atoms, 500 k-points, 2,916-point k-mesh for the density of states): 51 s on 4 vCPUs (Intel Xeon)."]}}